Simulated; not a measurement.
{"series": "A molecule breaks one of a surface atom's bonds (the etchant: HCl; the surface: α-cristobalite SiO₂(101) with 4.9 single silanols per nm²; the site: 1; the bond: to *O (a back bond); the atom's end groups: Cl₃; the atom's bonds to the solid: 1; the earlier steps: 2 × HCl)", "what_changes": "the proton's relay", "about": "These values are gathered from the members' own records, and the series may have further members that aren't given here. A pair of members is compared in the methods that have both. The methods disagree on it if two put it in opposite orders, each by more than any stated margin, and it's otherwise too close to tell if one is within that margin. Signs are counted likewise. A percentage is null where the mean size is within the margin. Agreement between methods doesn't show that they're right.", "quantities": [{"quantity": "the adsorption energy, in eV", "methods_and_checks": ["Plane-wave PAW DFT on slabs in VASP 6.6.1, with no zero-point terms. A learned potential proposed the structures, r²SCAN+rVV10 converged them, and any other method is a single point on those. Where 17 saddles from the same search were set against experiments, mostly for small molecules on silicon and metals, r²SCAN+rVV10's energy from the gas was off by 0.38 eV on average (70% of their mean size), and too low in 16. Against seven measured activation energies of eliminations from silanes, halodisilanes and germanes in the gas, r²SCAN+rVV10 with zero-point terms was off by 0.18 eV on average (8%), and missed our mark on the changes between like reactions (0.28 eV off, or about 100% of their mean size). On those molecules ωB97M-V (7%) and CCSD(T) (5%) met our marks. The highest step of one atom's removal didn't predict the measured activation energies of eight whole etches of Si and SiO₂, and missed our mark. Three of those, all by halogens or their atoms, had a stage for which no path to a stable product was found, and the other five were off by 0.8 eV on average (about 80%). These checks, and any counts of repeated searches, are from calculations in our DFT code, another code. The quickest 26 of 28 steps that were searched afresh in both codes had the same sort of outcome, though in one a search found only a part of the path. Their r²SCAN+rVV10 barriers and other energies differed by a mean 0.018 eV (under 2%), and by at most 0.05 eV but for two reaction energies (0.13 and 0.28 eV), whose searches probably found different products. The other 2 weren't compared. RPBE has no dispersion term, so can put a state that dispersion binds, as it does a large adsorbed molecule, far too high. The methods' agreement is therefore also counted without it. A value “on a cluster” is a hybrid's on the slab, corrected to the named method on a cluster that is cut from it, and so isn't independent of that hybrid's."], "members": [{"member": "H₂O", "note": "Its own record lists a doubt. Its path starts with one bond already parted, for which no saddle was located. In its adsorbed complex a proton is shared or has passed to a base. Its path starts after some of the surface's atoms have changed their bonds, whose barrier wasn't calculated.", "r²SCAN+rVV10": -1.42, "HSE06-D3(BJ)": -1.32, "rev-vdW-DF2": -1.3, "RPBE": -0.31, "ωB97M-V on a cluster": -1.17}, {"member": "none", "r²SCAN+rVV10": -0.5, "CCSD(T) on a cluster": -0.49, "HSE06-D3(BJ)": -0.5, "rev-vdW-DF2": -0.48, "RPBE": -0.14, "ωB97M-V on a cluster": -0.49}], "agreement": {"margin": 0.03, "all methods but RPBE and ωB97M-V on a cluster and CCSD(T) on a cluster": {"on_each_member's_sign": {"agree": 2, "disagree": 0}, "on_each_pair's_order": {"agree": 1, "disagree": 0}}, "all methods": {"on_each_member's_sign": {"agree": 2, "disagree": 0}, "on_each_pair's_order": {"agree": 1, "disagree": 0}}, "HSE06-D3(BJ) against r²SCAN+rVV10": {"on_each_member's_sign": {"agree": 2, "disagree": 0}, "on_each_pair's_order": {"agree": 1, "disagree": 0}, "mean_difference": 0.05, "mean_absolute_difference_as_percent_of_the_mean_size": 5.2, "mean_absolute_difference_in_changes_between_members_as_percent_of_their_mean_size": 10.9}, "rev-vdW-DF2 against r²SCAN+rVV10": {"on_each_member's_sign": {"agree": 2, "disagree": 0}, "on_each_pair's_order": {"agree": 1, "disagree": 0}, "mean_difference": 0.07, "mean_absolute_difference_as_percent_of_the_mean_size": 7.3, "mean_absolute_difference_in_changes_between_members_as_percent_of_their_mean_size": 10.9}, "RPBE against r²SCAN+rVV10": {"on_each_member's_sign": {"agree": 2, "disagree": 0}, "on_each_pair's_order": {"agree": 1, "disagree": 0}, "mean_difference": 0.735, "mean_absolute_difference_as_percent_of_the_mean_size": 76.6, "mean_absolute_difference_in_changes_between_members_as_percent_of_their_mean_size": 81.5}, "ωB97M-V on a cluster against r²SCAN+rVV10": {"on_each_member's_sign": {"agree": 2, "disagree": 0}, "on_each_pair's_order": {"agree": 1, "disagree": 0}, "mean_difference": 0.13, "mean_absolute_difference_as_percent_of_the_mean_size": 13.5, "mean_absolute_difference_in_changes_between_members_as_percent_of_their_mean_size": 26.1}}}, {"quantity": "the reaction energy, in eV", "methods_and_checks": ["Plane-wave PAW DFT on slabs in VASP 6.6.1, with no zero-point terms. A learned potential proposed the structures, r²SCAN+rVV10 converged them, and any other method is a single point on those. Where 17 saddles from the same search were set against experiments, mostly for small molecules on silicon and metals, r²SCAN+rVV10's energy from the gas was off by 0.38 eV on average (70% of their mean size), and too low in 16. Against seven measured activation energies of eliminations from silanes, halodisilanes and germanes in the gas, r²SCAN+rVV10 with zero-point terms was off by 0.18 eV on average (8%), and missed our mark on the changes between like reactions (0.28 eV off, or about 100% of their mean size). On those molecules ωB97M-V (7%) and CCSD(T) (5%) met our marks. The highest step of one atom's removal didn't predict the measured activation energies of eight whole etches of Si and SiO₂, and missed our mark. Three of those, all by halogens or their atoms, had a stage for which no path to a stable product was found, and the other five were off by 0.8 eV on average (about 80%). These checks, and any counts of repeated searches, are from calculations in our DFT code, another code. The quickest 26 of 28 steps that were searched afresh in both codes had the same sort of outcome, though in one a search found only a part of the path. Their r²SCAN+rVV10 barriers and other energies differed by a mean 0.018 eV (under 2%), and by at most 0.05 eV but for two reaction energies (0.13 and 0.28 eV), whose searches probably found different products. The other 2 weren't compared. RPBE has no dispersion term, so can put a state that dispersion binds, as it does a large adsorbed molecule, far too high. The methods' agreement is therefore also counted without it. A value “on a cluster” is a hybrid's on the slab, corrected to the named method on a cluster that is cut from it, and so isn't independent of that hybrid's. A relay comes back unchanged, so it can't change this energy. Any differences here only show which forms of the surface and the product each case's search found."], "members": [{"member": "H₂O", "note": "Its own record lists a doubt. In its adsorbed complex a proton is shared or has passed to a base. Its path starts after some of the surface's atoms have changed their bonds, whose barrier wasn't calculated. It's to the lowest product found. The path's own is +0.54 eV in r²SCAN+rVV10.", "r²SCAN+rVV10": 0.45, "HSE06-D3(BJ)": 0.52, "rev-vdW-DF2": 0.4, "RPBE": -0.27}, {"member": "none", "r²SCAN+rVV10": 0.47, "CCSD(T) on a cluster": 0.64, "HSE06-D3(BJ)": 0.53, "rev-vdW-DF2": 0.4, "RPBE": -0.25, "ωB97M-V on a cluster": 0.59}], "agreement": {"margin": 0.03, "all methods but RPBE and CCSD(T) on a cluster and ωB97M-V on a cluster": {"on_each_member's_sign": {"agree": 2, "disagree": 0}, "on_each_pair's_order": {"agree": 0, "disagree": 0, "too_close_to_tell": 1}}, "all methods": {"on_each_member's_sign": {"agree": 0, "disagree": 2}, "on_each_pair's_order": {"agree": 0, "disagree": 0, "too_close_to_tell": 1}}, "HSE06-D3(BJ) against r²SCAN+rVV10": {"on_each_member's_sign": {"agree": 2, "disagree": 0}, "on_each_pair's_order": {"agree": 0, "disagree": 0, "too_close_to_tell": 1}, "mean_difference": 0.065, "mean_absolute_difference_as_percent_of_the_mean_size": 14.1, "mean_absolute_difference_in_changes_between_members_as_percent_of_their_mean_size": null}, "rev-vdW-DF2 against r²SCAN+rVV10": {"on_each_member's_sign": {"agree": 2, "disagree": 0}, "on_each_pair's_order": {"agree": 0, "disagree": 0, "too_close_to_tell": 1}, "mean_difference": -0.06, "mean_absolute_difference_as_percent_of_the_mean_size": 13.0, "mean_absolute_difference_in_changes_between_members_as_percent_of_their_mean_size": null}, "RPBE against r²SCAN+rVV10": {"on_each_member's_sign": {"agree": 0, "disagree": 2}, "on_each_pair's_order": {"agree": 0, "disagree": 0, "too_close_to_tell": 1}, "mean_difference": -0.72, "mean_absolute_difference_as_percent_of_the_mean_size": 156.5, "mean_absolute_difference_in_changes_between_members_as_percent_of_their_mean_size": null}}}]}